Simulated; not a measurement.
{"formula": "KCa2BiCl8", "space_group": "P2/m", "property": "refractive index and optical absorption", "method": {"name": "r²SCAN+rVV10 by independent particles, moved to HSE06's gap, without excitons, local fields, phonons or spin–orbit coupling", "program": "dft", "known_error": "In our tests on 54 crystals with direct gaps over 1.2 eV, it missed the refractive index measured below the gap by 3% on average, while Abbe numbers were about a quarter too high, and absorption near the edge was often only half the measured."}, "notes": ["If p, d or f levels of Bi form a band edge, spin–orbit coupling mixes them, which can shrink the spread between polarisations.", "The onsets share the error of HSE06's gap. In our tests on 56 compounds of Tl, Pb or Bi, HSE06 without spin–orbit coupling missed the measured gap by 0.5 eV on average, and was usually too wide.", "Coordinates of k are in the reciprocal axes of the conventional cell.", "The remaining notes are on the crystal's structure and ground state.", "Without spin–orbit coupling, the gap in r²SCAN+rVV10 of a compound of Pb, Bi or Po can be far wider than the real one, as it is in PbTe and Bi₂Te₃.", "With spin–orbit coupling a gap in r²SCAN+rVV10 is usually too narrow, so it needn't be nearer the real one than the gap without."], "caution": "Some of these results are doubtful; see the notes after them.", "values": {"refractive_index_at_long_wavelengths": 1.8, "electronic_permittivity": 3.23, "refractive_index_at_589_nm": 1.84, "refractive_index_at_589_nm_by_polarisation": {"at 23° from c": 1.83, "at 23° from a": 1.85, "along b": 1.85}, "birefringence_at_long_wavelengths": 0.021, "birefringence_at_589_nm": 0.019, "abbe_number": 25, "onset_of_direct_absorption_at_1_per_μm_eV": 4.6, "onset_above_band_gap_eV": 0.0, "onset_of_direct_absorption_at_10_per_μm_eV": 4.86, "direct_absorption_at_589_nm_per_μm": 0, "efficiency_of_an_ideal_solar_cell_0.5_μm_thick_by_direct_absorption_percent": 0.0}, "structure": {"cell": {"a": 6.286, "b": 8.515, "c": 6.554, "beta": 90.15}, "sites": [["K", "1a", 0, 0, 0], ["Ca", "2l", 0.5, 0.2444, 0.5], ["Bi", "1b", 0, 0.5, 0], ["Cl", "2m", 0.2673, 0, 0.6308], ["Cl", "2n", 0.2564, 0.5, 0.6554], ["Cl", "4o", 0.2544, 0.2753, 0.1577]], "relaxed_in": "r²SCAN+rVV10", "starting_structure": "a calculated one from the Alexandria database"}, "ground_state": {"method": "r²SCAN+rVV10", "program": "dft", "energy_above_hull_meV_per_atom": 52, "magnetic_order": "none"}, "notes_on_the_results": {"notes": ["Every transition is moved up by 0.58 eV, which makes the least direct gap 4.60 eV, as in HSE06. That is also its band gap.", "The transition across r²SCAN+rVV10's least direct gap, at the zone-boundary point k = (0.5, 0.5, 0), is allowed: its Kane energy 2|p|²/m is 1.66 eV, as a mean over polarisations.", "Some polarisation reaches 1 per μm at 4.60 eV, and at 5.13 eV all of them do, a spread of 0.53 eV. The first polarisation lies at 16° from c and the last along b, 90° apart.", "Up to 12 eV, the mean ε₂, smoothed by 0.1 eV, has peaks of 4.0 at 5.6 eV, 3.4 at 6.3 eV, 4.0 at 7.0 eV and 3.1 at 10.3 eV.", "Spin–orbit coupling, which is left out, narrows the least direct gap by 0.92 eV, and may move the onsets by as much."]}, "run_times": {"this_property": ["HSE06 single point with band energies (12 atoms, 16 k-points, bands at 7 k-points): 15 s on 16 vCPUs (Intel Xeon).", "r²SCAN+rVV10 single point with independent-particle optics (12 atoms, 54 k-points, 122 bands, k·p interpolation between the k-points): 71 s on 4 vCPUs (Intel Xeon).", "r²SCAN+rVV10 single point with independent-particle optics (12 atoms, 54 k-points, 1 k-point for the optics, 41 empty bands): 31 s on 4 vCPUs (Intel Xeon).", "Together these used 11 vCPU-minutes."]}}